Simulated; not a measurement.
{"material": "amorphous Ge₃₁S₃₆Te₃₃", "nominal_atomic_percent": {"Ge": 31.0, "S": 36.0, "Te": 33.0}, "how_its_cells_were_made": "A learned potential (a NEP) cooled 6 melts of about 100 atoms (starting temperature 1200 K) at 0.7 K/ps, under 0.3 GPa, and another, PET-MAD, annealed them. VASP, in r²SCAN+rVV10 without spin, then relaxed each glass's atoms and volume at 0 K. The melts were cooled under a load, which was chosen to bring six trial glasses near their measured densities. So fast a quench leaves more disorder than a real glass has, and the composition may really crystallise or unmix.", "cell": "Number 3 of 6. One cell's values scatter about the glass's.", "atoms_in_the_cell": {"Ge": 31, "S": 36, "Te": 33}, "structure": {"method": "A learned potential's quench, last relaxed in r²SCAN+rVV10 by our DFT code.", "cubic_cell_side_angstrom": 14.555, "positions_angstrom": {"Ge": [[11.94, 10.5, 1.09], [12.73, 7.38, 8.3], [10.16, 9.46, 8.9], [8.95, 4.22, 11.75], [4.45, 9.71, 5.07], [5.35, 3.85, 12.14], [1.48, 14.4, 1.76], [0.27, 11.8, 2.69], [7.58, 14.15, 13.61], [3.3, 6.18, 10.45], [4.06, 13.78, 11.21], [9.08, 8.18, 3.04], [3.97, 4.0, 0.65], [9.65, 12.91, 1.65], [0.55, 4.97, 8.03], [6.84, 0.46, 2.52], [11.65, 13.41, 13.44], [8.06, 4.93, 4.38], [6.41, 3.36, 3.42], [0.24, 0.34, 8.67], [0.82, 3.28, 2.02], [13.76, 0.78, 11.49], [8.82, 10.06, 5.38], [3.62, 12.51, 7.01], [4.2, 1.56, 0.03], [10.74, 1.88, 12.18], [4.2, 9.68, 9.06], [11.15, 7.08, 11.29], [14.53, 6.61, 11.04], [0.25, 12.73, 6.36], [7.23, 9.41, 7.17]], "S": [[2.1, 13.72, 5.67], [14.17, 10.31, 1.11], [6.97, 4.35, 10.71], [2.22, 1.7, 2.85], [12.94, 6.71, 12.61], [11.18, 11.7, 2.8], [10.84, 9.27, 11.02], [9.25, 2.89, 13.52], [1.93, 7.12, 11.98], [14.47, 4.57, 10.14], [10.09, 8.2, 5.0], [3.51, 4.0, 10.92], [6.1, 10.81, 8.56], [9.35, 6.34, 12.36], [7.85, 10.05, 3.34], [5.44, 5.14, 13.92], [8.49, 8.03, 8.46], [13.95, 13.84, 2.36], [12.81, 2.3, 12.87], [13.53, 5.99, 6.76], [5.84, 8.1, 5.99], [10.27, 14.25, 11.84], [14.29, 8.26, 9.6], [7.75, 6.42, 2.69], [11.38, 11.21, 13.59], [5.41, 1.69, 12.65], [12.67, 0.64, 9.6], [8.64, 13.97, 3.35], [7.27, 2.42, 1.55], [1.25, 1.08, 10.77], [10.89, 14.52, 0.67], [10.27, 3.08, 10.35], [11.25, 6.07, 9.33], [11.86, 9.22, 7.43], [13.74, 13.46, 12.75], [2.39, 12.39, 2.28]], "Te": [[2.98, 11.16, 10.94], [8.06, 11.65, 0.07], [5.53, 12.05, 5.02], [5.45, 1.19, 4.55], [1.41, 2.77, 7.02], [5.3, 13.81, 0.77], [13.57, 6.72, 2.49], [1.92, 0.46, 13.86], [1.56, 4.52, 14.43], [5.23, 10.05, 1.16], [10.63, 8.22, 0.91], [2.76, 6.26, 7.96], [7.91, 2.54, 7.02], [0.63, 5.06, 3.94], [0.41, 11.99, 8.85], [13.9, 2.26, 5.25], [12.81, 14.43, 6.21], [3.32, 8.81, 2.91], [10.55, 3.26, 7.04], [4.37, 4.92, 2.99], [2.51, 9.81, 6.87], [4.68, 0.27, 8.7], [10.51, 4.04, 4.38], [6.7, 12.85, 11.39], [6.82, 5.07, 6.71], [12.89, 2.48, 2.01], [10.31, 12.09, 6.05], [11.84, 4.89, 1.21], [14.26, 10.6, 4.88], [5.43, 7.61, 10.23], [4.71, 9.61, 13.09], [7.29, 0.48, 9.64], [9.44, 11.95, 8.64]]}}, "density": {"method": "The volume that VASP's r²SCAN+rVV10 gave after the learned potential's quench.", "known_error": "It was about 4% under the measured density in 32 chalcogenide glasses and films.", "g_per_cm3": 4.1}, "thermal_conductivity": {"method": "Calculated by the harmonic theory of Allen and Feldman, in r²SCAN+rVV10 without spin, by our plane-wave PAW DFT code. That relaxed the cell's atoms again at its volume, to 0.003 eV/Å, and found its force constants by perturbation theory, at 300 eV and Γ. They were interpolated to 4×4×4 wavevectors, with the long-ranged forces of the Born charges. A mode's diffusivity sums its couplings to the others by the heat flux, and we gave that sum's delta function a Gaussian's standard deviation of 0.46 meV, which is four spacings of the lower half of the modes. The modes have Bose–Einstein statistics, and the structure is frozen at every temperature. Anharmonicity, the long free paths of sound waves, any electrons' heat and a film's interfaces are left out.", "known_error": "It usually reads low, and it failed its check on changes. For about 35 chalcogenide glasses and films at room temperature, it gave a median of about 0.75 of the measured value, and 0.6 to 1.15 for eight in ten. Most bulk selenides read about 0.7, as did Ge₂Sb₂Te₅, the best-measured film, while one laboratory's films and two Te-rich glasses mostly read high. It followed the changes among bulk Ge–Ga–Se glasses, but among like tellurides it did worse than assuming none. Other temperatures are unchecked, and many such glasses soften or crystallise below 600 K.", "at_300_k_w_per_m_k": 0.138, "along_x_y_and_z_at_300_k_w_per_m_k": [0.16, 0.122, 0.133], "by_temperature_w_per_m_k": {"100 K": 0.121, "150 K": 0.13, "200 K": 0.134, "250 K": 0.137, "300 K": 0.138, "400 K": 0.14, "500 K": 0.141, "600 K": 0.141}}, "dielectric_response": {"method": "Perturbation theory in r²SCAN+rVV10 by our DFT code, on one shifted k-point, with the ions' part from the harmonic modes at Γ. One soft mode can dominate that part in a cell.", "known_error": "These weren't checked against measurements, and defect levels in a quenched cell's gap can inflate them. In 99 chalcogenide cells the electronic constant was a median 6% above that of a method in VASP, and the static one 9%. In this cell, the program warned that the k-points may be too few for this response.", "electronic_dielectric_constant": 9.29, "static_dielectric_constant": 14.1, "mean_born_charges_e": {"Ge": 2.39, "S": -1.62, "Te": -0.47}}, "run_times": ["r²SCAN+rVV10 relaxation, perturbation theory with a field and Allen–Feldman sums in our DFT code (100 atoms): 780 s on 16 vCPUs (AMD EPYC)."]}